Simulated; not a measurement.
{"formula": "FeCoGaAl", "space_group": "Pmmm", "property": "relaxed structure and formation energy", "method": {"name": "r²SCAN", "program": "dft", "known_error": "On magnetic metals in our tests, it missed measured formation enthalpies by 0.08 eV per atom and volumes by 2% on average. Its competing phases and elements may have used any of our builds. Put on one zero, their energies agreed within 0.13 meV per atom in nine of ten, but about one magnetic run in fifty ended in another state."}, "notes": ["A learned potential took the relaxation's first steps, and DFT finished it. No distortion of lower symmetry was looked for, except any that an order of spins or orbitals brings, so the crystal may be unstable against one.", "The hull is built from a list of measured and predicted phases of these elements, in the same method. Most of those were relaxed by a learned potential and then loosely by DFT, which in a few left the potential's cell as it was.", "In our tests the cohesive energies of 22 transition metals missed by 0.4 eV per atom on average, and a compound carries its elements' errors in proportion.", "The states at the Fermi level are averaged over about 0.1 eV.", "Our list of phases has no other structure of this formula, so none was compared.", "r²SCAN puts the magnetic metals Cr, Fe and Co too low in energy beside many of their compounds, so one that has been made can seem unstable, most of all where that element is among its competing phases. In our tests, the formation energies of CoSb, Co₂P, Zr₂Co, HfCo₂, FeGe, FeSi and Cr₃Si lay about 0.1 to 0.2 eV per atom above measured ones, but those of Pt's alloys with Cr or Fe (CrPt₃, FePt, FePt₃ and Fe₃Pt) lay about as far below.", "r²SCAN can give a metal moments that are too large, or that the real one lacks, and can choose the wrong order."], "values": {"formation_energy_eV_per_atom": -0.208, "energy_above_hull_meV_per_atom": 119, "cohesive_energy_eV_per_atom": 4.16, "band_gap_eV": 0.0, "states_at_fermi_level_per_eV_per_atom": 0.41, "unenhanced_sommerfeld_coefficient_mJ_per_K2_per_mol_of_atoms": 0.97, "density_g_per_cm3": 7.33, "volume_Å3_per_atom": 11.97, "magnetic_order": "ferrimagnetic", "kind_of_order_is_decided_in_this_method": true, "net_moment_μB_per_formula_unit": 0.8, "dimensions_of_bonding": 3, "is_polar": false, "nearest_neighbours_Å": {"Co–Ga": 2.49, "Fe–Al": 2.49}, "neighbours": {"Fe": "4 Al at 2.49 Å, 4 Ga at 2.51 Å and 4 Co at 2.85 Å", "Co": "4 Ga at 2.49 Å, 4 Al at 2.51 Å and 4 Fe at 2.85 Å", "Ga": "4 Co at 2.49 Å, 4 Fe at 2.51 Å and 4 Al at 2.85 Å", "Al": "4 Fe at 2.49 Å, 4 Co at 2.51 Å and 4 Ga at 2.85 Å"}, "shortest_distances_of_other_pairs_Å": {"Fe–Fe": 2.94, "Co–Co": 2.94, "Ga–Ga": 2.94, "Al–Al": 2.94}, "lowest_mixture_of_other_formulas": [{"formula": "CoAl", "space_group": "Pm-3m", "share_of_atoms": 0.5, "formation_energy_eV_per_atom": -0.537, "structure_is_from": "the Materials Project"}, {"formula": "Fe3Ga4", "space_group": "C2/m", "share_of_atoms": 0.389, "formation_energy_eV_per_atom": -0.113, "structure_is_from": "the Materials Project"}, {"formula": "Fe3Ga", "space_group": "Pm-3m", "share_of_atoms": 0.111, "formation_energy_eV_per_atom": -0.126, "structure_is_from": "the Materials Project"}], "energy_above_that_mixture_meV_per_atom": 119}, "structure": {"cell": {"a": 2.943, "b": 4.062, "c": 4.007}, "sites": [["Fe", "1a", 0, 0, 0], ["Co", "1g", 0, 0.5, 0.5], ["Ga", "1f", 0.5, 0.5, 0], ["Al", "1d", 0.5, 0, 0.5]], "relaxed_in": "r²SCAN", "before_relaxation": {"source": "a calculated one from the Alexandria database", "space_group": "Pmmm", "cell": {"a": 2.868, "b": 4.061, "c": 4.068}, "sites": [["Fe", "1a", 0, 0, 0], ["Co", "1g", 0, 0.5, 0.5], ["Ga", "1f", 0.5, 0.5, 0], ["Al", "1d", 0.5, 0, 0.5]]}}, "notes_on_the_results": {"notes": ["The formation energy is relative to ferromagnetic bcc Fe, ferromagnetic fcc Co (lower in r²SCAN than its usual form), α-Ga and fcc Al."]}, "run_times": {"relaxation_and_ground_state": ["The learned potential PET-OMat, first guess at the structure, which DFT may not use (4 atoms): 10 s on 4 vCPUs (AMD EPYC).", "r²SCAN single point (4 atoms, 200 k-points, spin-polarised): 55 s on 4 vCPUs (AMD EPYC).", "r²SCAN relaxation, 3 runs (spin-polarised): from 10 s (4 atoms, 784 k-points, 6 steps) to 26 s (4 atoms, 4,224 k-points, 5 steps) on 16 vCPUs (AMD EPYC), summing to 50 s.", "r²SCAN single point, 19 runs (light settings): from 7 s (4 atoms, 882 k-points) to 22 s (8 atoms, 480 k-points, spin-polarised) on 4 vCPUs (AMD EPYC), summing to 4.3 min.", "r²SCAN single point, 4 runs (8 atoms, spin-polarised): from 9 s (448 k-points, light settings) to 10 s (972 k-points) on 16 vCPUs (AMD EPYC), summing to 37 s.", "r²SCAN single point with band energies (4 atoms, 4,224 k-points, bands at 686 k-points, spin-polarised): 18 s on 16 vCPUs (AMD EPYC).", "Together these used 49 vCPU-minutes."]}}